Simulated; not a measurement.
{"formula": "C4H20MnN2O10S2", "space_group": "P-1", "property": "magnetic ordering temperature, exchange couplings and magnons", "method": {"name": "r²SCAN+U+rVV10 (U = 1.7 eV on Mn) fit to collinear orders' energies, with a classical Monte Carlo", "program": "The DFT code and UppASD 6.0.2", "known_error": "On oxides and fluorides with a U it was mostly too low, and came within a quarter of the measured ordering temperature for 7 of 9 in our first test but only 1 of 11 in a second, where it gave 0.1 to 2 times the measured one, and it was far too high for a ferromagnetic iodide."}, "notes": ["The couplings are from the energies of collinear orders, with the relaxed crystal held. 14 runs were made, in cells of up to 78 atoms. The k-meshes have 16 to 24 points.", "The magnons are from linear spin-wave theory without anisotropy.", "The Curie–Weiss temperature is much rougher than an ordering temperature, and can have the wrong sign where couplings compete.", "A coupling's neighbours are the number of such pairs that an atom of its first site has, on average.", "With the same couplings, quantum spins S would have mean-field and Curie–Weiss temperatures (S + 1)/S times as large as these classical ones.", "With a U the couplings and magnons may still be too strong. Classical spins order too low, which can hide that in the temperature.", "The remaining notes are on the crystal's structure and ground state.", "In our tests on oxides of divalent Mn or Ni, the gap in r²SCAN with a U was mostly too narrow, by up to 1.8 eV.", "r²SCAN+U+rVV10 can choose the wrong magnetic order, or give one to a crystal that really has none."], "caution": "Some of these results are doubtful; see the notes after them.", "values": {"neel_temperature_K": 1.4, "mean_field_temperature_K": 5.5, "curie_weiss_temperature_K": -5.7, "model_keeps_the_order": true, "magnon_bandwidth_meV": 0.58, "fastest_magnon_speed_km_per_s": 0.47, "slowest_magnon_speed_km_per_s": 0.01, "mean_spins_with_what_they_induce_μB": {"Mn": 5.0}, "chief_couplings": [{"pair": "Mn–Mn", "distance_Å": 5.41, "neighbours": 2, "spins": "opposed", "J_meV": -0.65}, {"pair": "Mn–Mn", "distance_Å": 6.61, "neighbours": 2, "spins": "parallel", "J_meV": -0.01}, {"pair": "Mn–Mn", "distance_Å": 7.78, "neighbours": 2, "spins": "opposed", "J_meV": -0.07}, {"pair": "Mn–Mn", "distance_Å": 9.8, "neighbours": 2, "spins": "opposed", "J_meV": 0.0}]}, "structure": {"cell": {"a": 5.413, "b": 6.613, "c": 9.799, "alpha": 106.69, "beta": 96.28, "gamma": 100.02}, "sites": [["N", "2i", 0.0968, 0.9025, 0.3734], ["H", "2i", 0.0165, 0.3871, 0.5798], ["H", "2i", 0.0588, 0.1279, 0.7097], ["H", "2i", 0.1019, 0.6489, 0.8029], ["H", "2i", 0.1693, 0.4544, 0.1652], ["H", "2i", 0.2149, 0.8146, 0.5558], ["H", "2i", 0.2006, 0.2166, 0.3611], ["H", "2i", 0.2403, 0.8447, 0.3199], ["H", "2i", 0.3465, 0.1773, 0.5213], ["H", "2i", 0.4383, 0.5222, 0.7478], ["H", "2i", 0.467, 0.7713, 0.7767], ["Mn", "1a", 0, 0, 0], ["C", "2i", 0.0407, 0.785, 0.4787], ["C", "2i", 0.17, 0.1403, 0.4445], ["O", "2i", 0.0509, 0.3188, 0.1551], ["O", "2i", 0.2376, 0.1131, 0.857], ["O", "2i", 0.3423, 0.9726, 0.129], ["O", "2i", 0.3565, 0.6299, 0.7213], ["O", "2i", 0.4217, 0.688, 0.2248], ["S", "2i", 0.4767, 0.7813, 0.1004]], "relaxed_in": "r²SCAN+U+rVV10 (U = 1.7 eV on Mn)", "starting_structure": "a measured one from the Crystallography Open Database"}, "ground_state": {"method": "r²SCAN+U+rVV10", "program": "dft", "energy_above_hull_meV_per_atom": 105, "magnetic_order": "antiferromagnetic"}, "notes_on_the_results": {"notes": ["They are fitted to E = −Σ J e·e over pairs of unit vectors, so a positive J favours parallel spins. There are 4 couplings, out to 9.8 Å, which take in those of longer bonds. The fit has no separate term for one bond within that reach. The fit misses the energies by 0.00 meV per spin, where those energies span 1.4 meV per spin.", "All of one atom's couplings add up to: Mn +1.43 meV. In such a sum each counts as positive where it favours this order. In the model, parallel spins lie 1.4 meV per spin above this order, with the structure held.", "In the model this order is stable against every small turn, so no spiral, canting or other order lies lower.", "In one direction its order has next to no stiffness, since its layers or chains are hardly coupled or since couplings cancel, and a lone layer or chain of such spins never quite orders. So the Monte Carlo's figure is only an estimate: the temperature at which the order spreads across the finite sample that was simulated, or across one of its layers. Whether and where the real crystal orders would depend on its anisotropy and on quantum fluctuations, which are left out."]}, "run_times": {"this_property": ["r²SCAN+U+rVV10 single point, 14 runs (78 atoms, spin-polarised): from 15 s to 22 s (both of those: 16 k-points) on 16 vCPUs (AMD EPYC), summing to 4.2 min.", "UppASD, classical Heisenberg Monte Carlo temperature scan with the model's ground state and spin waves (2 spins and 8 couplings per cell, supercells of some thousands of spins): 39 s on 16 vCPUs (AMD EPYC).", "Together these used 77 vCPU-minutes."]}}